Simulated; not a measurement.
{"formula": "La3GaO", "space_group": "C2/m", "property": "Bader charges", "method": {"name": "r²SCAN+rVV10, with Bader's analysis of the density", "program": "our DFT code", "known_error": "In our tests on over 100 crystals, our DFT code's and VASP's mean charges of an element differed by 0.01 e in the median, and by about 0.3 e at most, in perchlorates, where our DFT code's match a calculation with all the electrons."}, "notes": ["Sites are numbered by element in the order of the structure's list, and are given only where an element's atoms differ by 0.05 e or more.", "A Bader charge is not an oxidation state: in a salt it's usually smaller, and in an alloy it also counts how the atoms share the space.", "Our own script averages the atoms' charges, and gives any maximum of the density on a bond between two like atoms of a non-metal or metalloid to those atoms.", "Electrons between the atoms, as in an electride, count as an atom's unless the density has a maximum there.", "The remaining notes are on the crystal's structure and ground state.", "r²SCAN+rVV10 can give a metal moments that are too large, or that the real one lacks, and can choose the wrong order."], "structure": {"cell": {"a": 14.08, "b": 4.38, "c": 9.52, "beta": 98.53}, "sites": [["La", "4i", 0.0386, 0, 0.3213], ["La", "4i", 0.2417, 0, 0.6624], ["La", "4i", 0.3544, 0, 0.0552], ["Ga", "4i", 0.4078, 0, 0.4345], ["O", "4i", 0.2052, 0, 0.9028]], "relaxed_in": "r²SCAN+rVV10", "starting_structure": "a calculated one from the Alexandria database"}, "values": {"mean_charges_e": {"La": 1.01, "Ga": -1.62, "O": -1.41}, "charges_of_unlike_sites_e": {"La1": 0.72, "La2": 1.0, "La3": 1.31}, "mean_basin_volumes_Å3": {"La": 33.1, "Ga": 30.8, "O": 15.1}}, "ground_state": {"method": "r²SCAN+rVV10", "program": "our DFT code", "energy_above_hull_meV_per_atom": 69, "magnetic_order": "antiferromagnetic"}, "notes_on_the_results": {"notes": ["The remaining notes are on the crystal's structure and ground state.", "Another structure of this formula, one built by analogy with a form of La₃AlO, in space group Pm-3m, lies 68 meV per atom below the crystal."]}, "run_times": {"this_property": ["Our DFT code, r²SCAN+rVV10 single point with Bader charges (20 atoms, 192 k-points, spin-polarised): 4.8 min on 16 vCPUs (Intel Xeon)."]}}